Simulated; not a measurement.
{"formula": "RbAgRuCl6", "space_group": "C2", "property": "magnetic ground state among collinear orders", "method": {"name": "r²SCAN+rVV10", "program": "dft", "known_error": "On insulators without a U in our tests, it told rightly whether a magnet has a net moment or is an antiferromagnet in 124 of 135, missed measured ordered moments by 0.4 μB on average, and gave an order to 9 of 22 that really have none. Its competing phases and elements may have used any of our builds. Put on one zero, their energies agreed within 0.13 meV per atom in nine of ten, but about one magnetic run in fifty ended in another state."}, "notes": ["The moments are spins alone, and a site's is that within a sphere whose radius is about 0.4 of its atom's shortest bond. That holds only a third to three quarters of a 4d or 5d ion's spin.", "A label such as Cl4 counts that element's sites, in the structure's order.", "Without a U, the gap in r²SCAN+rVV10 of a compound with moments on an open d shell can be several times too narrow."], "caution": "Some of these results are doubtful; see the notes after them.", "structure": {"cell": {"a": 13.304, "b": 11.274, "c": 6.898, "beta": 107.69}, "sites": [["Rb", "2a", 0, 0, 0], ["Rb", "2b", 0, 0.429, 0.5], ["Ag", "4c", 0.2416, 0.6269, 0.2034], ["Ru", "4c", 0.2478, 0.224, 0.2591], ["Cl", "4c", 0.1181, 0.1671, 0.4125], ["Cl", "4c", 0.1199, 0.2499, 0.942], ["Cl", "4c", 0.1221, 0.6971, 0.432], ["Cl", "4c", 0.1236, 0.7731, 0.8943], ["Cl", "4c", 0.2229, 0.4179, 0.3445], ["Cl", "4c", 0.2359, 0.5262, 0.8327]], "relaxed_in": "r²SCAN+rVV10", "starting_structure": "a calculated one from the Alexandria database"}, "values": {"magnetic_order": "ferromagnetic", "kind_of_order_is_decided_in_this_method": false, "net_moment_μB_per_formula_unit": 2.0, "magnetisation_T": 0.095, "site_moments_μB": {"Ag": 0.06, "Ru": 1.27, "Cl4": 0.05, "Cl5": 0.08, "Cl3": 0.06, "Cl2": 0.05, "Cl6": 0.06}}, "ground_state": {"method": "r²SCAN+rVV10", "program": "dft", "energy_above_hull_meV_per_atom": 56}, "notes_on_the_results": {"notes": ["By their coarse meshes of k-points, the list's energies can be several meV off.", "The runs in the list of orders had another structure, spin state or filling of the orbitals than the ground state, so their energies don't measure the coupling of its spins.", "The crystal's relaxation began in space group P312 with 9 atoms in the primitive cell, and didn't keep that symmetry.", "The magnetic order is undecided, since an order that lay near or below parallel spins in rougher runs has no final run on this structure. The values are for the lowest that has one.", "This is the lowest state found from 15 collinear starts. The list's distances and energies, per Ru, are from rougher runs with fewer k-points, on one structure from earlier in the search, far from the final one. With the two compared states relaxed and with the full k-points, the best other state (spins opposed in half of the pairs at 6.50 Å and 2/3 at 6.71 Å) lies 6.2 meV per Ru higher. The list leaves out further states, from +51 up.", "Parallel spins gain 182 meV per Ru by a distortion that changes the crystal's symmetry, to which an opposed order led.", "Another order, which lay 1.9 meV per Ru below parallel spins in the rougher runs, has no final run on this state's structure. So their lead may be smaller.", "The ground state leaves out spin–orbit coupling, which is strong on Ru, and can change or remove the moments, and with them the order and any gap."]}}